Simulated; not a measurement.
{"formula": "Cs2Rb2HgSb2", "space_group": "R-3m", "property": "effective masses", "method": {"name": "r²SCAN+rVV10 without spin–orbit coupling or phonons, as the bare bands' conductivity masses, averaged over each edge's carriers at 300 K", "program": "The DFT code and BoltzTraP2 26.3.1", "known_error": "In our tests against HSE06 with spin–orbit coupling, r²SCAN's mean masses were 8% off for the electrons of 12 semiconductors and 13% off for the holes of nine, which were mostly too light."}, "notes": ["A carrier's mass is the harmonic mean over directions.", "The distance to the next band is the least at one k-point, among the states within 0.1 eV of the edge.", "Spin–orbit coupling on its heavy atoms can change the masses markedly.", "Coordinates of k are in the reciprocal axes of the conventional cell.", "The remaining notes are on the crystal's structure and ground state.", "Without spin–orbit coupling, a narrow gap in r²SCAN+rVV10 of a compound of Sb, Te, Hg or Tl can be too wide as well as too narrow."], "values": {"electron_mass_mₑ": 0.29, "electron_masses_by_direction_mₑ": {"in the ab plane": 0.35, "along c": 0.22}, "electron_density_of_states_mass_mₑ": 0.29, "effective_density_of_conduction_states_at_300_K_per_cm3": 3.9e+18, "conduction_bottom_at": "Γ", "distance_to_the_next_conduction_band_eV": 0.83, "hole_mass_mₑ": 2.7, "hole_masses_by_direction_mₑ": {"in the ab plane": 1.9, "along c": 37}, "hole_density_of_states_mass_mₑ": 8.1, "effective_density_of_valence_states_at_300_K_per_cm3": 5.8e+20, "valence_top_at": "zone-boundary point k = (0, 0.5, 1)", "distance_to_the_next_valence_band_eV": 0.1}, "structure": {"cell": {"a": 6.37, "c": 30.12}, "sites": [["Cs", "6c", 0, 0, 0.3763], ["Rb", "6c", 0, 0, 0.2081], ["Hg", "3a", 0, 0, 0], ["Sb", "6c", 0, 0, 0.0884]], "relaxed_in": "r²SCAN+rVV10", "starting_structure": "a calculated one from the Open Quantum Materials Database"}, "ground_state": {"method": "r²SCAN+rVV10", "program": "dft", "energy_above_hull_meV_per_atom": 1, "magnetic_order": "none"}, "run_times": {"this_property": ["r²SCAN+rVV10 single point with band energies, 3 runs (7 atoms, 36 k-points): from 8 s (bands at 1 k-point) to 24 s (bands at 55 k-points) on 4 vCPUs (Intel Xeon), summing to 44 s.", "r²SCAN+rVV10 single point with band energies, 4 runs (7 atoms, 36 k-points): from 12 s (bands at 171 k-points) to 24 s (bands at 320 k-points) on 16 vCPUs (Intel Xeon), summing to 69 s.", "BoltzTraP2, band interpolation and Boltzmann transport (7 atoms, 4 bands, 388 irreducible k-points): 9 s on 4 vCPUs (AMD EPYC).", "Together these used 22 vCPU-minutes."]}}